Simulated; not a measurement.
{"formula": "C16H20O2P2", "space_group": "P2_1/c", "property": "band gap", "method": {"name": "HSE06, without phonons or spin–orbit coupling, but for the values that name the coupling", "program": "dft", "known_error": ""}, "notes": ["HSE06's band edges were sought on its k-mesh, at points where the ground state's bands lie at or near their edges, and where its own levels pointed to a narrower gap. So a place that symmetry doesn't fix is usually taken from those bands, and is only rough.", "Coordinates of k are in the reciprocal axes of the conventional cell."], "structure": {"cell": {"a": 5.423, "b": 7.197, "c": 19.876, "beta": 105.22}, "sites": [["C", "4e", 0.0193, 0.1958, 0.2046], ["C", "4e", 0.0484, 0.0166, 0.8987], ["C", "4e", 0.1435, 0.1105, 0.1511], ["C", "4e", 0.2285, 0.2373, 0.6108], ["C", "4e", 0.3771, -0.0042, 0.1896], ["C", "4e", 0.3724, 0.5233, 0.0524], ["C", "4e", 0.4243, 0.3471, 0.0284], ["C", "4e", 0.451, 0.6815, 0.023], ["H", "4e", 0.0322, 0.5758, 0.5612], ["H", "4e", 0.0393, 0.5861, 0.2651], ["H", "4e", 0.1009, 0.1316, 0.8693], ["H", "4e", 0.1495, 0.7222, 0.8208], ["H", "4e", 0.1543, 0.2145, 0.7408], ["H", "4e", 0.221, 0.5598, 0.4243], ["H", "4e", 0.315, 0.6172, 0.718], ["H", "4e", 0.4168, 0.6793, 0.5392], ["H", "4e", 0.4753, 0.5647, 0.6534], ["H", "4e", 0.5126, 0.0817, 0.2271], ["P", "4e", 0.209, 0.4987, 0.1193], ["O", "4e", 0.3421, 0.2982, 0.5613]], "relaxed_in": "r²SCAN+rVV10", "starting_structure": "a measured one from the Crystallography Open Database"}, "values": {"band_gap_eV": 3.4, "gap_type": "indirect", "valence_top_at": "near k = (0, 0.47, 0)", "conduction_bottom_at": "zone-boundary point k = (0.5, 0.5, 0)", "least_direct_gap_eV": 3.49, "least_direct_gap_at": "zone-boundary point k = (0, 0.5, 0.5)", "band_gap_with_spin_orbit_eV": 3.4}, "ground_state": {"method": "r²SCAN+rVV10", "program": "dft", "energy_above_hull_meV_per_atom": 187, "band_gap_eV": 2.78, "magnetic_order": "none"}, "notes_on_the_results": {"notes": ["Spin–orbit coupling doesn't change the gap in r²SCAN on this structure, and so is taken not to change HSE06's."]}, "run_times": {"this_property": ["HSE06 single point with band energies (80 atoms, 18 k-points, bands at 7 k-points): 54 s on 32 vCPUs (Intel Xeon).", "r²SCAN single point, 2 runs (80 atoms): 24 s (16 k-points) and 25 s (60 k-points) on 16 vCPUs (Intel Xeon).", "r²SCAN single point with band energies, 6 runs (80 atoms, 16 k-points): from 17 s (bands at 10 k-points) to 34 s (bands at 37 k-points) on 16 vCPUs (Intel Xeon), summing to 2.5 min.", "r²SCAN+SOC single point with band energies (80 atoms, 16 k-points, with a search for the band edges over many further k-points): 60 s on 16 vCPUs (Intel Xeon).", "Together these used 99 vCPU-minutes.", "Of these, the runs added for a study of the band edges with spin–orbit coupling (methods run: r²SCAN, r²SCAN+SOC) used 70 vCPU-minutes.", "A calculation may also rest on runs that weren't added for it."]}}